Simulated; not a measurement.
{"fragment": "H2", "formula": "H2", "covered_by": "NH*, 10 in the cell, or 9.8 a nm²", "face": "Ru(0001)", "about": "Part of a network of reactions for the thermal atomic layer deposition of Ru on itself. The slab was cut from the crystal at rev-vdW-DF2's lattice (a = 2.711, c = 4.276 Å), and is 6.4 Å thick, with its lowest 50% of atoms held. In rev-vdW-DF2's tests of this slab with Cl, CO and an adatom, a finer k-mesh than the energies' moved an energy of adsorption by up to 0.01 eV (0.5%), a wider cell (where the site was the same) by 0.01 eV (0.6%), and more held layers by 0.07 eV (3.3%), where the percentages are of those energies' mean size.", "method": "Plane-wave PAW DFT in our DFT code. rev-vdW-DF2 made the structures and vibrations, from starts that learned potentials proposed, and r²SCAN+rVV10, optB88-vdW and RPBE are single points on those structures. optB88-vdW is close kin to rev-vdW-DF2, so their agreement shows little. RPBE has no dispersion, so it binds large fragments too weakly, to the slab and to each other. A star marks what is adsorbed. Energies are electronic, with no zero-point energy unless they say so. PET-MAD ran with D3 dispersion. The slab is Ru64, with its lowest 32 atoms held, in a cell of 1.02 nm² by 22.5 Å, with a dipole correction. Its k-mesh is 2×2 shifted for structures and 3×3 shifted for energies, which are extrapolated from a Gaussian smearing of 0.2 eV. Each energy had a search for lower electronic states. rev-vdW-DF2's also tested for a magnet, and the other methods have spin only where it found one. In a bond or a structure the slab's atoms are marked (s) and the layer's (l), and z is from the slab's highest atom under the layer alone. Atoms count as bonded within 1.22 times the sum of their covalent radii plus 0.1 Å, and hollows of different stacking aren't told apart. Wavenumbers are with the slab held still, so by the reduced mass the stretch of a bond to one of its atoms is too low, by up to about half where that atom is much the lighter. The layer is held still too, so the stretch of a heavy atom's bond to one of its light atoms can be several times too low. The layer's copies are spectators, and whatever the equation names is added to them. Every structure has that same count, which stay whole on the slab but are arranged anew, and its energy is taken against the layer alone, as its own search arranged it, which needn't be the lowest way. What is added can squeeze the spectators into the rest of a small cell, which can cost more than on a wide face at this coverage. Only a metal atom that is added, bare or in a complex, may bond to spectators, and not if one of its ligands is their like. Any other bond to one counts as another species, and so as another step. Whether such a layer would form, or last at a process's temperature, isn't tested here.", "the_layer_alone_in_rev-vdW-DF2": {"copies_by_their_bonds": {"N to 3 Ru": 10}}, "known_errors": ["Against 9 binding energies of H, O and small molecules on Ru, Rh and Ir, derived from measurements, the mean absolute error was 0.33 eV (29% of the mean size) in rev-vdW-DF2, 0.49 (43%) in r²SCAN+rVV10, 0.33 (29%) in optB88-vdW and 0.29 (25%) in RPBE. In rev-vdW-DF2, all of them were too strong. RPBE's error is mostly that of NH₃ and two alkanes, which it binds too weakly or not at all. In rev-vdW-DF2, 7 differences between them of over 0.2 eV (0.61 on average) were 25% off, and 100% had the right sign. So rev-vdW-DF2 missed our pass mark (0.2 eV and 25%, with differences under 50% off and 85% right in sign). Trends between faces are barely tested. No measured case had a halogen, a precursor or a large ligand, or was on Mo or a compound.", "That check is of clean faces. Among spectators only two values were checked, water's binding among O on Ru and CO's barrier to burning among O on Rh (with 0.44 of a layer, against the measured 0.5), and the mean absolute error was 0.18 eV (20% of the mean size) in rev-vdW-DF2, 0.33 (37%) in r²SCAN+rVV10, 0.18 (21%) in optB88-vdW and 0.27 (30%) in RPBE. These are too few for a pass.", "A lower arrangement may exist. A fragment that is no step's reactant has seldom had such a start.", "Of 161 random states and tops on covered faces, a search twice as long from another seed found one lower by over 0.1 eV for 29 (18%), by 1.12 eV at most, and only a higher one for 25. It found one for 1 of the 2 that had none.", "In 14 random cases with no spin in the narrower cells, VASP's r²SCAN+rVV10 gave the saddles' heights over their two ends within 0.008 eV of this program's on average (1.0% of their mean size), and 0.04 eV at worst."], "search": "The learned potential PET-MAD relaxed 56 starts, and then 32 changes to the lowest. The starts brought the free molecule down onto the layer or into a hole in it, or took its poses from the clean face, so a lower form may lie behind a barrier. Some were set aside, as it broke up (1 start). Another learned potential relaxed the lowest again. DFT relaxed 5 of the proposed structures.", "reaction": "H2(g) → H2*", "its_energy_eV": {"covered": {"rev-vdW-DF2": -0.1, "r²SCAN+rVV10": -0.12, "optB88-vdW": -0.12, "RPBE": 0.02, "range": "0.14 eV, of values near zero (0.02 eV without RPBE)", "signs": "too near zero to tell"}, "clean": {"rev-vdW-DF2": -0.52, "r²SCAN+rVV10": -0.69, "optB88-vdW": -0.44, "RPBE": -0.28}}, "rise_from_the_clean_face_eV": {"rev-vdW-DF2": 0.42, "r²SCAN+rVV10": 0.57, "optB88-vdW": 0.32, "RPBE": 0.3, "range": "0.27 eV, 67% of their mean size (0.25 eV without RPBE)", "signs": "agree"}, "entrance": {"about": "A rough estimate of what it costs to get through the layer. PET-MAD pressed the molecule through the layer onto the slab and lifted it off in several ways, and DFT relaxed only the highest point of the lowest one or two, with the height of its centre held and springs that keep its bonds from stretching far, which can raise it. A point whose layer then moved by over 0.8 Å is passed over, so the easiest way in may be lower. It lay 2.5 Å from the slab. That is no saddle, it includes any rearranging of the layer, and the factor has no entropy.", "above_the_free_molecule_eV": {"rev-vdW-DF2": 0.31, "r²SCAN+rVV10": 0.23, "optB88-vdW": 0.34, "RPBE": 0.67, "range": "0.44 eV, 114% of their mean size (0.11 eV without RPBE)", "signs": "agree"}, "°C": [200, 300, 400], "log10_Boltzmann_factor": {"rev-vdW-DF2": [-3.3, -2.7, -2.3], "r²SCAN+rVV10": [-2.4, -2.0, -1.7], "optB88-vdW": [-3.6, -3.0, -2.5], "RPBE": [-7.1, -5.9, -5.0], "range": [4.7, 3.9, 3.3], "range_without_RPBE": [1.2, 1.0, 0.8]}}, "in_rev-vdW-DF2": {"bonded": "it lies clear of the slab", "bonded_on_the_clean_face": "H to 1 Ru (×2)", "bonds_to_the_slab_Å": "none, and the nearest contact is 3.31 Å", "own_bonds_Å": {"H1–H2": 0.76}, "bader_charge_e": -0.01, "bader_charges_e": {"H1": -0.05, "H2": 0.03}, "work_function_eV": {"the_layer_alone": 2.71, "with_it": 2.75}, "wavenumbers_cm-1": "90 137 191 331 360 4196", "to_the_nearest_spectators_Å": ["H2–H(l) 2.39", "H2–H(l) 2.49", "H2–H(l) 2.72"], "structure_Å": "H1 0.00 0.00 3.71; H2 -0.01 0.03 2.95; H(l) -0.08 2.31 2.24; H(l) -0.07 -2.35 2.24; H(l) 2.50 -0.68 2.18"}, "notes": ["H2* is bound differently on the clean face (H to 1 Ru (×2)), so the two faces' values are of unlike states."], "doubts": ["Some of these results are doubtful; see the notes after them."], "notes_on_the_results": {"doubts": ["On PET-MAD 9 of 40 starts of H2* on the clean face broke up, so it may split as it lands. Its state is only the lowest that stayed whole."]}, "run_times": ["a search for a fragment's layers with the learned potential PET-MAD (104 atoms): 1,012 s on 16 vCPUs (AMD EPYC).", "anneals by molecular dynamics, and relaxations with a learned potential, and not DFT (84 atoms): 112 s on one shared H100.", "relaxations with a learned potential, and not DFT, 2 runs (84 to 86 atoms): 1 s each on one shared H100.", "rev-vdW-DF2 relaxation of a slab in our DFT code, 9 runs (84 to 86 atoms): 34 to 181 s each on 16 vCPUs (AMD EPYC, Intel Xeon).", "rev-vdW-DF2 single point on a slab in our DFT code, with a search for lower electronic states, 6 runs (84 to 86 atoms): 15 to 314 s each on 16 vCPUs (AMD EPYC).", "a search for a fragment's poses with the learned potential PET-MAD (66 atoms): 158 s on 16 vCPUs (AMD EPYC).", "a search for a fragment's poses among spectators with the learned potential PET-MAD (86 atoms): 301 s on 16 vCPUs (AMD EPYC).", "r²SCAN+rVV10 single point on a slab in our DFT code, with a search for lower electronic states, 4 runs (84 to 86 atoms): 114 to 219 s each on 16 vCPUs (AMD EPYC).", "optB88-vdW single point on a slab in our DFT code, with a search for lower electronic states, 4 runs (84 to 86 atoms): 36 to 120 s each on 16 vCPUs (AMD EPYC, Intel Xeon).", "RPBE single point on a slab in our DFT code, with a search for lower electronic states, 4 runs (84 to 86 atoms): 31 to 130 s each on 16 vCPUs (AMD EPYC, Intel Xeon).", "rev-vdW-DF2 force constants of an adsorbate by finite differences in our DFT code (86 atoms): 242 s on 16 vCPUs (Intel Xeon).", "rev-vdW-DF2 relaxation with a molecule's height held in our DFT code, with the learned potential PET-MAD choosing the steps, 2 runs (86 atoms): 66 to 89 s each on 16 vCPUs (AMD EPYC)."]}